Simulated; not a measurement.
{"material": "amorphous Zr₆₅Ta₃₅ oxide", "nominal_atomic_percent": {"O": 68.5, "Ta": 11.02, "Zr": 20.47}, "how_its_cells_were_made": "The learned potential PET-MAD-S 1.6 cooled 6 melts of about 100 atoms (starting temperature 4200 to 4500 K) at 93 to 98 K/ps, with its pressure corrected to DFT's, to 45% of their starting temperature, and then to 300 K in a few ps. VASP, in r²SCAN+rVV10 without spin, then relaxed each glass's atoms and volume at 0 K. Springs kept the hot anions from pairing. So fast a quench leaves more disorder than a real glass has, and the composition may really crystallise or unmix.", "cell": "Number 3 of 6. One cell's values scatter about the glass's.", "atoms_in_the_cell": {"O": 70, "Ta": 12, "Zr": 20}, "structure": {"method": "A learned potential's quench, last relaxed in r²SCAN+rVV10 by our DFT code.", "cubic_cell_side_angstrom": 10.969, "positions_angstrom": {"O": [[8.81, 6.62, 4.04], [1.98, 6.47, 9.29], [6.4, 9.5, 0.98], [1.46, 5.55, 6.92], [10.65, 6.42, 9.87], [1.41, 4.43, 3.7], [5.1, 7.37, 10.51], [7.73, 7.03, 9.88], [5.0, 7.69, 4.1], [7.05, 1.09, 9.69], [4.88, 4.91, 1.61], [4.19, 7.03, 7.98], [7.43, 1.98, 2.23], [5.91, 2.04, 4.37], [4.4, 5.54, 5.51], [6.73, 3.29, 0.18], [8.74, 5.38, 0.54], [6.84, 7.13, 6.32], [2.35, 7.64, 5.22], [8.25, 9.8, 10.3], [8.99, 3.36, 5.67], [4.5, 1.6, 9.18], [3.2, 6.05, 3.22], [1.99, 1.33, 4.33], [10.78, 7.31, 6.04], [7.65, 4.34, 8.78], [0.82, 8.62, 10.52], [4.13, 8.54, 1.86], [1.22, 7.56, 1.89], [0.82, 4.95, 1.06], [2.96, 3.46, 6.03], [5.4, 1.02, 0.95], [6.39, 4.4, 4.82], [8.65, 10.35, 1.99], [3.56, 10.12, 9.82], [1.61, 9.64, 3.88], [8.06, 0.89, 4.78], [4.27, 1.3, 6.14], [10.27, 4.72, 7.96], [7.3, 4.6, 2.57], [5.0, 10.52, 3.56], [8.61, 9.49, 6.97], [6.68, 7.17, 2.27], [2.97, 0.01, 1.72], [0.74, 2.22, 8.09], [3.57, 2.83, 0.9], [10.48, 10.66, 9.43], [6.15, 9.43, 8.81], [1.12, 8.52, 7.68], [9.25, 1.42, 0.35], [2.65, 10.93, 7.64], [4.2, 3.67, 3.54], [6.57, 0.49, 7.21], [9.86, 3.62, 10.2], [4.92, 9.59, 6.3], [9.28, 6.85, 7.88], [0.45, 2.77, 5.76], [1.61, 0.94, 10.28], [2.99, 6.01, 0.45], [10.01, 9.14, 4.65], [4.66, 4.51, 9.46], [9.21, 1.68, 8.12], [1.17, 2.2, 2.06], [7.26, 9.46, 4.22], [9.52, 3.49, 2.87], [0.7, 10.72, 6.19], [9.37, 7.77, 1.38], [0.26, 10.46, 1.52], [10.46, 0.79, 3.67], [5.75, 3.31, 7.17]], "Ta": [[1.47, 0.36, 2.69], [0.37, 6.67, 7.9], [8.37, 6.41, 2.27], [4.84, 3.25, 5.58], [1.15, 6.59, 0.23], [3.94, 6.17, 9.62], [5.7, 9.01, 2.78], [0.81, 8.99, 5.61], [9.01, 10.55, 3.81], [8.92, 5.48, 9.46], [6.63, 8.44, 10.29], [10.14, 3.05, 7.15]], "Zr": [[2.09, 1.48, 6.34], [3.56, 0.93, 10.96], [8.65, 3.36, 0.97], [4.98, 7.56, 6.23], [2.7, 8.02, 3.1], [1.55, 10.03, 9.17], [2.42, 5.35, 5.21], [2.71, 4.41, 1.92], [10.07, 9.42, 0.4], [4.65, 10.84, 8.04], [0.21, 2.83, 3.74], [5.46, 2.92, 1.83], [10.74, 1.73, 9.89], [6.09, 2.99, 9.14], [7.77, 3.08, 4.12], [6.08, 0.13, 5.22], [8.69, 7.74, 6.0], [5.36, 5.62, 3.44], [8.17, 10.83, 8.36], [7.35, 0.51, 0.64]]}}, "density": {"method": "The volume that VASP's r²SCAN+rVV10 gave after the learned potential's quench.", "known_error": "It was 4% from the measured density (root mean square) in 45 oxide glasses and dense films.", "g_per_cm3": 6.44}, "thermal_conductivity": {"method": "Calculated by the harmonic theory of Allen and Feldman, in r²SCAN+rVV10 without spin, by our plane-wave PAW DFT code. That relaxed the cell's atoms again at its volume, to 0.003 eV/Å, and found its force constants by perturbation theory, at 500 eV and Γ. They were interpolated to 4×4×4 wavevectors, with the long-ranged forces of the Born charges. A mode's diffusivity sums its couplings to the others by the heat flux, and we gave that sum's delta function a Gaussian's standard deviation of 1.1 meV, which is four spacings of the lower half of the modes. The modes have Bose–Einstein statistics, and the structure is frozen at every temperature. Anharmonicity, the long free paths of sound waves, any electrons' heat and a film's interfaces are left out.", "known_error": "It usually reads low, and it failed its check on films. For about 55 bulk oxide glasses at room temperature, it gave a median 0.8 of the measured value, and 0.65 to 1.1 for eight in ten. About a quarter of those were measured as diffusivities, which we multiplied by our own heat capacities. For 19 oxide and nitride films the median was 0.8 too, but that range was 0.5 to 1.6, and it predicted the changes between one laboratory's films no better than assuming none. In–Zn and In–Ga–Zn oxides read 0.45 to 0.75, and no oxide of Hf or Zr could be checked. Other temperatures are nearly unchecked, and the cold values can be much lower still, as Si₃N₄'s was at 100 K.", "at_300_k_w_per_m_k": 0.903, "along_x_y_and_z_at_300_k_w_per_m_k": [0.97, 0.825, 0.912], "by_temperature_w_per_m_k": {"100 K": 0.449, "150 K": 0.623, "200 K": 0.749, "250 K": 0.838, "300 K": 0.903, "400 K": 0.984, "500 K": 1.03, "600 K": 1.06}}, "dielectric_response": {"method": "Perturbation theory in r²SCAN+rVV10 by our DFT code, on a shifted 2×2×2 mesh, with the ions' part from the harmonic modes at Γ. One soft mode can dominate that part in a cell.", "known_error": "These weren't themselves checked against measurements. In 356 oxide cells both constants were a median 2% above those of a method in VASP, whose static constant erred by about 25% against measured oxides. That one was 1.6 to 1.8 times too high for five of nine films with much La or Zr, and only 0.4 to 0.6 of the four highest measured constants, those of Nb₂O₅, SrTa₂O₆, LaLuO₃ and a bismuth borate.", "electronic_dielectric_constant": 4.55, "static_dielectric_constant": 21.0, "mean_born_charges_e": {"O": -2.52, "Ta": 5.94, "Zr": 5.27}}, "run_times": ["r²SCAN+rVV10 relaxation, perturbation theory with a field and Allen–Feldman sums in our DFT code (102 atoms): 583 s on 16 vCPUs (AMD EPYC)."]}